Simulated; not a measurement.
{"formula": "NbP2S8", "space_group": "P-4n2", "property": "Raman spectrum", "method": {"name": "harmonic modes at Γ, from force constants, Born charges and Raman tensors by perturbation theory in r²SCAN, with Placzek's formula for a powder's areas at 532 nm and 300 K, off resonance", "program": "The DFT code, with our own scripts for the modes, their symmetries and their areas", "known_error": "In our tests on 40 insulators, half of 110 measured Raman lines were met within 1.4%, and nine in ten within 7%; the line of largest area was the one that is measured strongest in 8 of 10 crystals (whose spectra we took from memory), and no efficiency was set against a measured one."}, "notes": ["Strongest means of largest area. Widths aren't calculated, and a narrow line may stand taller.", "Only a few kinds of bond are examined in naming a mode's motion, so it may also stretch others.", "Polar modes are given at their transverse frequencies, with only the Raman area that is scattered within about 15 cm⁻¹ of those. Their longitudinal and oblique waves scatter at other frequencies, and are left out of the lines, the total and the shares.", "Stability away from Γ wasn't calculated.", "The remaining notes are on the crystal's structure and ground state.", "The gap in r²SCAN is typically 20 to 30% too narrow, by our tests."], "caution": "Some of these results are doubtful; see the notes after them.", "values": {"lines_allowed_by_symmetry": 80, "strongest_line_cm-1": 584, "strongest_line_percent_of_area": 15, "strongest_line_efficiency_1e-9_per_cm_per_sr": 600, "total_efficiency_1e-9_per_cm_per_sr": 4100, "lines": [{"frequency_cm-1": 25, "symmetry": "E", "area_percent_of_strongest": null, "kinetic_energy_and_motion": "S 72%, Nb 16%"}, {"frequency_cm-1": 61, "symmetry": "E", "area_percent_of_strongest": 1, "kinetic_energy_and_motion": "S 77%"}, {"frequency_cm-1": 68, "symmetry": "E", "area_percent_of_strongest": 8, "kinetic_energy_and_motion": "S 86%"}, {"frequency_cm-1": 69, "symmetry": "B1", "area_percent_of_strongest": "<1", "kinetic_energy_and_motion": "S 72%, P 28%; shifts P₄S₁₂ groups"}, {"frequency_cm-1": 93, "symmetry": "A1", "area_percent_of_strongest": 53, "kinetic_energy_and_motion": "S 75%, P 23%; turns P₄S₁₂ groups"}, {"frequency_cm-1": 95, "symmetry": "B2", "area_percent_of_strongest": 2, "kinetic_energy_and_motion": "S 61%, Nb 23%, P 16%"}, {"frequency_cm-1": 97, "symmetry": "E", "area_percent_of_strongest": 3, "kinetic_energy_and_motion": "S 85%"}, {"frequency_cm-1": 102, "symmetry": "B2", "area_percent_of_strongest": 4, "kinetic_energy_and_motion": "S 64%, Nb 23%; bends P₄S₁₂ groups"}, {"frequency_cm-1": 105, "symmetry": "E", "area_percent_of_strongest": 3, "kinetic_energy_and_motion": "S 78%"}, {"frequency_cm-1": 113, "symmetry": "B2", "area_percent_of_strongest": 6, "kinetic_energy_and_motion": "S 95%; bends P₄S₁₂ groups"}, {"frequency_cm-1": 120, "symmetry": "B1", "area_percent_of_strongest": "<1", "kinetic_energy_and_motion": "S 95%; bends P₄S₁₂ groups"}, {"frequency_cm-1": 122, "symmetry": "E", "area_percent_of_strongest": "<1", "kinetic_energy_and_motion": "S 75%"}, {"frequency_cm-1": 127, "symmetry": "A1", "area_percent_of_strongest": 4, "kinetic_energy_and_motion": "S 97%; bends P₄S₁₂ groups"}, {"frequency_cm-1": 130, "symmetry": "B1", "area_percent_of_strongest": 1, "kinetic_energy_and_motion": "S 88%; bends P₄S₁₂ groups"}, {"frequency_cm-1": 130, "symmetry": "E", "area_percent_of_strongest": 7, "kinetic_energy_and_motion": "S 93%; bends P₄S₁₂ groups"}, {"frequency_cm-1": 136, "symmetry": "B2", "area_percent_of_strongest": 5, "kinetic_energy_and_motion": "S 98%; bends P₄S₁₂ groups"}, {"frequency_cm-1": 136, "symmetry": "A1", "area_percent_of_strongest": 2, "kinetic_energy_and_motion": "S 63%, P 37%; bends P₄S₁₂ groups"}, {"frequency_cm-1": 138, "symmetry": "E", "area_percent_of_strongest": "<1", "kinetic_energy_and_motion": "S 84%; bends P₄S₁₂ groups"}, {"frequency_cm-1": 149, "symmetry": "E", "area_percent_of_strongest": "<1", "kinetic_energy_and_motion": "S 86%; bends P₄S₁₂ groups"}, {"frequency_cm-1": 157, "symmetry": "E", "area_percent_of_strongest": 3, "kinetic_energy_and_motion": "S 86%; bends P₄S₁₂ groups"}, {"frequency_cm-1": 159, "symmetry": "B1", "area_percent_of_strongest": 3, "kinetic_energy_and_motion": "S 86%; bends P₄S₁₂ groups"}, {"frequency_cm-1": 167, "symmetry": "B1", "area_percent_of_strongest": 24, "kinetic_energy_and_motion": "S 73%, P 25%; bends P₄S₁₂ groups"}, {"frequency_cm-1": 167, "symmetry": "B2", "area_percent_of_strongest": 28, "kinetic_energy_and_motion": "S 81%, P 16%; bends P₄S₁₂ groups"}, {"frequency_cm-1": 168, "symmetry": "A1", "area_percent_of_strongest": 18, "kinetic_energy_and_motion": "S 90%; bends P₄S₁₂ groups"}, {"frequency_cm-1": 171, "symmetry": "B2", "area_percent_of_strongest": "<1", "kinetic_energy_and_motion": "S 72%, Nb 19%; bends P₄S₁₂ groups"}, {"frequency_cm-1": 171, "symmetry": "E", "area_percent_of_strongest": 2, "kinetic_energy_and_motion": "S 74%, P 15%; bends P₄S₁₂ groups"}, {"frequency_cm-1": 177, "symmetry": "E", "area_percent_of_strongest": 15, "kinetic_energy_and_motion": "S 73%, Nb 20%"}, {"frequency_cm-1": 197, "symmetry": "B1", "area_percent_of_strongest": 1, "kinetic_energy_and_motion": "S 98%; bends P₄S₁₂ groups"}, {"frequency_cm-1": 198, "symmetry": "E", "area_percent_of_strongest": 6, "kinetic_energy_and_motion": "S 91%; bends P₄S₁₂ groups"}, {"frequency_cm-1": 206, "symmetry": "B2", "area_percent_of_strongest": 11, "kinetic_energy_and_motion": "S 84%; bends P₄S₁₂ groups"}, {"frequency_cm-1": 208, "symmetry": "E", "area_percent_of_strongest": 16, "kinetic_energy_and_motion": "S 94%; bends P₄S₁₂ groups"}, {"frequency_cm-1": 214, "symmetry": "A1", "area_percent_of_strongest": 8, "kinetic_energy_and_motion": "S 71%, Nb 22%"}, {"frequency_cm-1": 220, "symmetry": "A1", "area_percent_of_strongest": 1, "kinetic_energy_and_motion": "S 95%; bends P₄S₁₂ groups"}, {"frequency_cm-1": 222, "symmetry": "E", "area_percent_of_strongest": 4, "kinetic_energy_and_motion": "S 79%, P 17%; bends P₄S₁₂ groups"}, {"frequency_cm-1": 223, "symmetry": "A1", "area_percent_of_strongest": "<1", "kinetic_energy_and_motion": "S 75%, P 25%; bends P₄S₁₂ groups"}, {"frequency_cm-1": 226, "symmetry": "E", "area_percent_of_strongest": "<1", "kinetic_energy_and_motion": "S 78%, P 17%; bends P₄S₁₂ groups"}, {"frequency_cm-1": 235, "symmetry": "B1", "area_percent_of_strongest": 3, "kinetic_energy_and_motion": "S 80%, Nb 16%"}, {"frequency_cm-1": 240, "symmetry": "A1", "area_percent_of_strongest": 15, "kinetic_energy_and_motion": "S 99%; turns S₂ groups"}, {"frequency_cm-1": 241, "symmetry": "B1", "area_percent_of_strongest": "<1", "kinetic_energy_and_motion": "S 87%; turns S₂ groups"}, {"frequency_cm-1": 245, "symmetry": "E", "area_percent_of_strongest": 2, "kinetic_energy_and_motion": "S 84%; bends P₄S₁₂ groups"}, {"frequency_cm-1": 254, "symmetry": "B2", "area_percent_of_strongest": 9, "kinetic_energy_and_motion": "S 88%; bends P₄S₁₂ groups"}, {"frequency_cm-1": 256, "symmetry": "E", "area_percent_of_strongest": 18, "kinetic_energy_and_motion": "S 84%; bends P₄S₁₂ groups"}, {"frequency_cm-1": 275, "symmetry": "B1", "area_percent_of_strongest": 45, "kinetic_energy_and_motion": "S 73%, P 20%; bends P₄S₁₂ groups"}, {"frequency_cm-1": 276, "symmetry": "E", "area_percent_of_strongest": 4, "kinetic_energy_and_motion": "S 91%; stretches Nb–S"}, {"frequency_cm-1": 277, "symmetry": "A1", "area_percent_of_strongest": 14, "kinetic_energy_and_motion": "S 78%; stretches Nb–S"}, {"frequency_cm-1": 278, "symmetry": "B2", "area_percent_of_strongest": 1, "kinetic_energy_and_motion": "S 73%, P 25%; bends P₄S₁₂ groups"}, {"frequency_cm-1": 287, "symmetry": "E", "area_percent_of_strongest": "<1", "kinetic_energy_and_motion": "S 76%, P 22%; bends P₄S₁₂ groups"}, {"frequency_cm-1": 291, "symmetry": "E", "area_percent_of_strongest": 2, "kinetic_energy_and_motion": "S 76%, P 20%; bends P₄S₁₂ groups"}, {"frequency_cm-1": 293, "symmetry": "B1", "area_percent_of_strongest": "<1", "kinetic_energy_and_motion": "S 89%; bends P₄S₁₂ groups"}, {"frequency_cm-1": 308, "symmetry": "E", "area_percent_of_strongest": 2, "kinetic_energy_and_motion": "S 68%, Nb 30%; stretches Nb–S"}, {"frequency_cm-1": 308, "symmetry": "A1", "area_percent_of_strongest": 8, "kinetic_energy_and_motion": "S 77%, P 19%; bends P₄S₁₂ groups"}, {"frequency_cm-1": 310, "symmetry": "E", "area_percent_of_strongest": 12, "kinetic_energy_and_motion": "Nb 57%, S 42%; stretches Nb–S"}, {"frequency_cm-1": 321, "symmetry": "B2", "area_percent_of_strongest": 4, "kinetic_energy_and_motion": "S 55%, Nb 44%; stretches Nb–S"}, {"frequency_cm-1": 324, "symmetry": "A1", "area_percent_of_strongest": 45, "kinetic_energy_and_motion": "Nb 52%, S 48%; stretches Nb–S"}, {"frequency_cm-1": 324, "symmetry": "B1", "area_percent_of_strongest": 7, "kinetic_energy_and_motion": "Nb 53%, S 47%; stretches Nb–S"}, {"frequency_cm-1": 339, "symmetry": "E", "area_percent_of_strongest": "<1", "kinetic_energy_and_motion": "S 67%, Nb 32%; stretches Nb–S"}, {"frequency_cm-1": 350, "symmetry": "B2", "area_percent_of_strongest": "<1", "kinetic_energy_and_motion": "S 54%, Nb 45%; stretches Nb–S"}, {"frequency_cm-1": 378, "symmetry": "A1", "area_percent_of_strongest": 66, "kinetic_energy_and_motion": "S 90%; stretches P–S symmetrically"}, {"frequency_cm-1": 379, "symmetry": "E", "area_percent_of_strongest": 3, "kinetic_energy_and_motion": "S 87%; stretches P–S"}, {"frequency_cm-1": 380, "symmetry": "B2", "area_percent_of_strongest": 5, "kinetic_energy_and_motion": "S 83%; stretches P–S"}, {"frequency_cm-1": 382, "symmetry": "E", "area_percent_of_strongest": 1, "kinetic_energy_and_motion": "S 88%; stretches P–S"}, {"frequency_cm-1": 385, "symmetry": "B1", "area_percent_of_strongest": "<1", "kinetic_energy_and_motion": "S 87%; stretches P–S"}, {"frequency_cm-1": 395, "symmetry": "A1", "area_percent_of_strongest": 5, "kinetic_energy_and_motion": "S 58%, P 42%; stretches P–S antisymmetrically"}, {"frequency_cm-1": 458, "symmetry": "E", "area_percent_of_strongest": "<1", "kinetic_energy_and_motion": "P 52%, S 47%; stretches P–S"}, {"frequency_cm-1": 465, "symmetry": "E", "area_percent_of_strongest": "<1", "kinetic_energy_and_motion": "P 55%, S 45%; stretches P–S"}, {"frequency_cm-1": 518, "symmetry": "B2", "area_percent_of_strongest": "<1", "kinetic_energy_and_motion": "P 58%, S 42%; stretches P–S"}, {"frequency_cm-1": 519, "symmetry": "B1", "area_percent_of_strongest": "<1", "kinetic_energy_and_motion": "P 61%, S 39%; stretches P–S"}, {"frequency_cm-1": 544, "symmetry": "B2", "area_percent_of_strongest": 2, "kinetic_energy_and_motion": "S 52%, P 48%; stretches P–S"}, {"frequency_cm-1": 562, "symmetry": "B1", "area_percent_of_strongest": 8, "kinetic_energy_and_motion": "P 51%, S 49%; stretches P–S"}, {"frequency_cm-1": 569, "symmetry": "E", "area_percent_of_strongest": 6, "kinetic_energy_and_motion": "P 54%, S 46%; stretches P–S symmetrically"}, {"frequency_cm-1": 570, "symmetry": "E", "area_percent_of_strongest": 3, "kinetic_energy_and_motion": "P 54%, S 46%; stretches P–S symmetrically"}, {"frequency_cm-1": 582, "symmetry": "B2", "area_percent_of_strongest": "<1", "kinetic_energy_and_motion": "S 98%; stretches S–S"}, {"frequency_cm-1": 584, "symmetry": "A1", "area_percent_of_strongest": 100, "kinetic_energy_and_motion": "P 54%, S 46%; stretches P–S symmetrically"}, {"frequency_cm-1": 590, "symmetry": "B1", "area_percent_of_strongest": "<1", "kinetic_energy_and_motion": "S 99%; stretches S–S"}, {"frequency_cm-1": 590, "symmetry": "A1", "area_percent_of_strongest": 26, "kinetic_energy_and_motion": "S 97%; stretches S–S"}, {"frequency_cm-1": 635, "symmetry": "A1", "area_percent_of_strongest": 8, "kinetic_energy_and_motion": "P 59%, S 41%; stretches P–S antisymmetrically"}, {"frequency_cm-1": 637, "symmetry": "E", "area_percent_of_strongest": "<1", "kinetic_energy_and_motion": "P 61%, S 39%; stretches P–S antisymmetrically"}, {"frequency_cm-1": 642, "symmetry": "E", "area_percent_of_strongest": 2, "kinetic_energy_and_motion": "P 61%, S 39%; stretches P–S antisymmetrically"}, {"frequency_cm-1": 650, "symmetry": "B1", "area_percent_of_strongest": 4, "kinetic_energy_and_motion": "P 63%, S 37%; stretches P–S antisymmetrically"}, {"frequency_cm-1": 651, "symmetry": "B2", "area_percent_of_strongest": "<1", "kinetic_energy_and_motion": "P 63%, S 37%; stretches P–S antisymmetrically"}], "optical_modes_by_where_symmetry_allows_them": {"Raman": "16A1 + 16B1", "Raman and infrared": "16B2 + 32E", "neither Raman nor infrared": "17A2"}, "mean_electronic_permittivity": 4.87}, "structure": {"cell": {"a": 12.155, "c": 7.579}, "sites": [["Nb", "4f", 0.0832, 0.4168, 0.25], ["P", "8i", 0.075, 0.1737, 0.0746], ["S", "8i", 0.0095, 0.7762, 0.2863], ["S", "8i", 0.0214, 0.8537, 0.8456], ["S", "8i", 0.0582, 0.5591, 0.4868], ["S", "8i", 0.1843, 0.2874, 0.0089]], "relaxed_in": "r²SCAN", "starting_structure": "a measured one from the Crystallography Open Database"}, "ground_state": {"method": "r²SCAN", "program": "dft", "energy_above_hull_meV_per_atom": 0, "magnetic_order": "none"}, "notes_on_the_results": {"notes": ["Its lines under 50 cm⁻¹ aren't counted among the strongest, in the shares or in the efficiencies. They lie close to the laser's own line, and their areas go nearly as the inverse square of an unsure frequency. As calculated, and in percent of the strongest line above 50 cm⁻¹, the area is under 1 at 25 cm⁻¹.", "The line at 378 cm⁻¹ is 66% as strong as the strongest, so the calculation's error could make them change places.", "In the vibration at 584 cm⁻¹, with the largest move of an atom taken as 0.1 Å, the first-order changes of length include −0.07 to +0.16 Å for P–S (1.98 to 2.13 Å long, and changing most at 2.00) and +0.05 Å for S–S (2.01 Å long).", "For the three strongest lines above 50 cm⁻¹, the sites with at least 15% of the kinetic energy are: P (54%) and S1 (33%) in the A1 line at 584 cm⁻¹; S2 (58%) and S1 (19%) in the A1 line at 378 cm⁻¹; S4 (39%), P (23%), S2 (19%) and S1 (15%) in the A1 line at 93 cm⁻¹. An element's sites are numbered in the structure's order.", "With a least direct gap of only 1.81 eV in r²SCAN, the Raman strengths are rough, and in our test a gap of 1.2 eV gave ZnO the wrong strongest line. They grow fast as a gap narrows, so any error in the gap shows in them, and a laser of 2.33 eV that is near the real gap, or above it, gives other strengths, by resonance.", "The remaining notes are on the crystal's structure and ground state.", "Its volume ends 7% larger than in the measured structure from which it began, which is beyond the usual error."]}, "run_times": {"this_property": ["r²SCAN DFPT Γ-point phonons, permittivity and Born charges with their ground state (44 atoms, 16 k-points, further k-points of its own for the field's response): 2.7 min on 16 vCPUs (AMD EPYC).", "r²SCAN DFPT Raman tensors and χ⁽²⁾ with their ground state (44 atoms, 12 k-points, further k-points of its own for the field's response): 9.5 min on 16 vCPUs (Intel Xeon).", "Together these used 3.2 vCPU-hours."]}}